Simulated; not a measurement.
{"formula": "Si", "space_group": "Fd-3m", "property": "a dopant's or impurity's charge states, levels and formation energy", "of": {"defect": "interstitial Ti"}, "series": ["Guests between the atoms in Si (Fd-3m)", "Ti between the atoms in different crystals"], "results": {"r²SCAN": {"method": {"name": "r²SCAN supercell at one k-point, searched from several starting structures in PBEsol, corrected for its size, and set against HSE06's band edges, with the energies of the states that are stable or nearly so from a larger supercell of 128 atoms at four k-points", "program": "VASP 6.6.1 for the supercells and the alignment of the band edges, and our DFT code for the host's permittivities, gap in HSE06 and competing phases, with our own scripts for the search, the relaxations and the size correction", "known_error": "As it's run here, against 10 measured levels of interstitials (all in Si or Ge), this method was 0.08 eV off on average, or 7% of the gap (18% at worst), where guessing mid-gap is 27% off. Any that it didn't find in the gap (2) count as at its edge. That passed our mark. The tests of the method as it's run here weren't blind: the calculation, and our rules for which values count, were refined after results on those cases had been seen, though nothing was fitted to them. Formation energies were checked only for 8 interstitial 3d metals in Si, and were 0.43 eV (16%) from measured ones on average, and mostly too low.", "formation_energies": "They are VASP's, all lowered by 0.06 eV, which is our DFT code's difference from it on single points at a charge of +1, each with its own elements. That is because VASP's PAW files here are lighter."}, "values": {"host_band_gap_in_HSE06_eV": 1.14, "stable_charges": [2, 1, 0], "transition_levels": [{"charges": "+2/+1", "above_valence_band_eV": 0.16, "below_conduction_band_eV": 0.98}, {"charges": "+1/0", "above_valence_band_eV": 0.91, "below_conduction_band_eV": 0.23}], "formation_energy_with_fermi_level_at_valence_band_top_eV": {"+3": 2.38, "+2": 2.01, "+1": 2.17, "0": 3.08, "-1": 4.3, "-2": 5.94}, "formation_energy_with_fermi_level_in_mid_gap_eV": 2.74, "growth_for_these_energies": {"favours_the_defect": "most", "chemical_potentials_from_elements_at_0_K_eV": {"Ti": -1.66}, "in_equilibrium_with": ["solid TiSi₂ from the Materials Project"]}, "unpaired_electrons": {"+2": 2, "+1": 3, "0": null}, "capture_of_a_carrier": {"check_of_the_relaxation_energy": {"method": "r²SCAN in VASP, on its own structures, corrected for each cell's size", "in_the_first_supercell_at_one_k_point_eV": 0.05, "in_128_atoms_with_four_k_points_eV": 0.01}, "charge_before": 0, "captures": "hole", "zero_phonon_line_eV": 0.91, "relaxation_energy_eV": 0.05, "mean_phonon_energy_meV": null, "huang_rhys_factor": null, "classical_barrier_to_nonradiative_capture_eV": null, "emission_peak_if_radiative_eV": 0.85, "emission_width_at_300_K_eV": 0.12}}, "bader_charges": {"method": "Bader's partition of r²SCAN's density in our DFT code, on VASP's structures and spins, in units of e. They are usually much smaller than formal charges.", "doubt": "For this defect, or for many in silicon, our DFT code warned of the partition, or left some electrons in basins without a nucleus. So all these charges may be far off.", "by_the_cell's_charge": {"+2": {"guest": 1.21, "nearest_neighbours": [{"element": "Si", "count": 10, "mean_charge": -0.26, "in_the_perfect_crystal": 0.0}]}, "+1": {"guest": 1.12, "nearest_neighbours": [{"element": "Si", "count": 10, "mean_charge": -0.25, "in_the_perfect_crystal": 0.0}]}, "0": {"guest": 1.08, "nearest_neighbours": [{"element": "Si", "count": 10, "mean_charge": -0.25, "in_the_perfect_crystal": 0.0}]}}}, "second_code": {"method": "Our DFT code repeated the stable states in r²SCAN as single points on VASP's structures and spins, with its own PAW files and its own energies of the elements. It then searched each for a lower electronic state, with the spin free and the atoms held. The structures, the band edges, any change in a larger supercell and any hydrogen-like estimate are taken from the first calculation, so those aren't checked.", "levels_above_valence_band": {"(+2/+1)": {"VASP_eV": 0.16, "dft_eV": 0.16, "difference_as_percent_of_the_gap": -0.2}, "(+1/0)": {"VASP_eV": 0.91, "dft_eV": 0.9, "difference_as_percent_of_the_gap": -0.6}}, "formation_energy_from_the_elements_in_mid_gap": {"VASP_eV": 1.14, "dft_eV": 1.08, "difference_as_percent": -4.8}, "search_by_charge": {"+2": "It found no state more than 0.05 eV lower.", "+1": "It found no state more than 0.05 eV lower.", "0": "It found no state more than 0.05 eV lower."}}}, "HSE06": {"method": {"name": "HSE06 supercell at one k-point, with the atoms relaxed from where r²SCAN left them after a search in PBEsol, and corrected for its size, with r²SCAN's changes of energy in a larger supercell of 128 atoms at four k-points", "program": "Our DFT code, after the semilocal runs in VASP 6.6.1, with our own scripts for the search, the relaxations and the size correction", "known_error": "As it's run here, against 9 measured levels of interstitials (all in Si or Ge), this method was 0.13 eV off on average, or 12% of the gap (28% at worst), where guessing mid-gap is 26% off. Any that it didn't find in the gap (2) count as at its edge. That missed our pass mark, since it lacked over a fifth of the levels. It gave no value for 1 more. The tests of the method as it's run here weren't blind: the calculation, and our rules for which values count, were refined after results on those cases had been seen, though nothing was fitted to them."}, "values": {"host_band_gap_eV": 1.14, "stable_charges": [2, 1, 0], "transition_levels": [{"charges": "+2/+1", "above_valence_band_eV": 0.13, "below_conduction_band_eV": 1.01}, {"charges": "+1/0", "above_valence_band_eV": 0.96, "below_conduction_band_eV": 0.18}], "capture_of_a_carrier": {"check_of_the_relaxation_energy": {"method": "r²SCAN in VASP, on its own structures, corrected for each cell's size", "in_the_first_supercell_at_one_k_point_eV": 0.05, "in_128_atoms_with_four_k_points_eV": 0.01}, "charge_before": 0, "captures": "hole", "zero_phonon_line_eV": 0.96, "relaxation_energy_eV": 0.05, "mean_phonon_energy_meV": null, "huang_rhys_factor": null, "classical_barrier_to_nonradiative_capture_eV": null, "emission_peak_if_radiative_eV": 0.91, "emission_width_at_300_K_eV": 0.12}}}, "DD-RSH-CAM": {"method": {"name": "DD-RSH-CAM supercell at one k-point, with the atoms relaxed from where r²SCAN left them after a search in PBEsol, and corrected for its size, with r²SCAN's changes of energy in a larger supercell of 128 atoms at four k-points", "program": "Our DFT code, after the semilocal runs in VASP 6.6.1, with our own scripts for the search, the relaxations and the size correction", "known_error": "As it's run here, against 9 measured levels of interstitials (all in Si or Ge), this method was 0.23 eV off on average, or 20% of the gap (54% at worst), and mostly too high, where guessing mid-gap is 26% off. Any that it didn't find in the gap (2) count as at its edge. That missed our pass mark, since it lacked over a fifth of the levels. It gave no value for 1 more. The tests of the method as it's run here weren't blind: the calculation, and our rules for which values count, were refined after results on those cases had been seen, though nothing was fitted to them."}, "values": {"host_band_gap_eV": 1.09, "stable_charges": [2, 1, 0], "transition_levels": [{"charges": "+2/+1", "above_valence_band_eV": 0.16, "below_conduction_band_eV": 0.93}, {"charges": "+1/0", "above_valence_band_eV": 0.9, "below_conduction_band_eV": 0.18, "doubt": "One of its states may have a widely spread carrier, so it is less sure"}]}}}, "agreement": "The functionals r²SCAN, HSE06 and DD-RSH-CAM agree that this defect can turn positive (a donor level), and that it is stable at a charge of +2, +1 and 0. A level counts here however deep it is, and needn't dope the crystal. Of the levels that can be compared, (+2/+1) differs most: r²SCAN, HSE06 and DD-RSH-CAM put it 14%, 11% and 15% of the way up their gaps, and differ by 4% of the gap. These results aren't independent: the hybrids start from r²SCAN's structures and spins, or from each other's, and try no other charge, and r²SCAN takes HSE06's band edges.", "formation_energy_from_the_elements_in_mid_gap": {"about": "The guest comes from its element at 0 K, and any atom that it replaces returns to its own, so no compound limits their chemical potentials. The Fermi level is in the middle of HSE06's gap, and each method has its own lowest charge there. The elements have r²SCAN's structures and magnetic orders in each method, but for weak moments and moves worth under 0.05 eV, and any change that r²SCAN found in a larger supercell is added in each. Unless it's noted otherwise, the r²SCAN and rev-vdW-DF2 values are VASP's, shifted by our DFT code's difference from it on single points in r²SCAN. The HSE06 value comes from the same code and supercells as its levels, with no dispersion forces. The rev-vdW-DF2 value comes from single points in VASP on r²SCAN's structures and spins, at each charge within 0.5 eV of the lowest in r²SCAN. HSE06's and rev-vdW-DF2's formation energies haven't been checked against measurements. HSE06's value rests on elemental Ti, and a hybrid is poorly suited to a metal with partly filled d bands.", "r²SCAN": {"program": "VASP, shifted towards our DFT code", "charge": 1, "energy_eV": 1.08}, "HSE06": {"program": "our DFT code", "charge": 1, "energy_eV": 1.02, "by_charge_with_fermi_level_at_valence_band_top_eV": {"+2": 0.32, "+1": 0.45, "0": 1.41}}, "rev-vdW-DF2": {"program": "VASP, shifted towards our DFT code", "charge": 1, "energy_eV": 1.28}, "agreement": {"on_the_sign": "they agree", "spread_eV": 0.26, "spread_as_percent_of_the_mean_size": 23}}, "explaining_quantities": {"about": "These are for the first supercell, and the charges that came out stable, except those whose energy is only an estimate. Each functional relaxes from the last one's structure, and stops once it's predicted to gain under 8 meV more (16 in r²SCAN, after its first step), so distances may be a few hundredths of an Å off its own minimum, or still the last one's. One k-point can split bonds that should be equal, by as much as 6% for a soft centre in a narrow gap, and so a splitting of that size doesn't show a real distortion. A guest's move off its site may be false too. Orbitals are Kohn–Sham ones at the supercell's one k-point, which misses the band edges, and count from that functional's own valence-band top with no correction for the cell's charge, so they aren't transition levels. The nearest atoms needn't all be bonded.", "host_band_edges_on_r²SCAN's_structure_with_the_mean_potentials_aligned": {"r²SCAN": {"valence_band_top_eV": 0.0, "conduction_band_bottom_eV": 0.79}, "HSE06": {"valence_band_top_eV": -0.26, "conduction_band_bottom_eV": 0.88}}, "host_static_permittivity_in_r²SCAN_principal_values": [11.7, 11.7, 11.7], "r²SCAN": {"moments_and_shares": "within VASP's atomic spheres", "by_charge": {"+2": {"nearest_atoms_Å": {"Si": [2.46, 2.46, 2.47, 2.47, 2.69, 2.78, 2.78, 2.78, 2.79, 2.83]}, "largest_move_of_a_host_atom_Å": 0.15, "the_cell's_moment_μB": 2, "moment_on_the_guest_μB": 1.14, "highest_filled_orbital": {"eV": -0.04, "percent_on_the_guest": 61}, "lowest_empty_orbital": {"eV": 0.42, "percent_on_the_guest": 60}}, "+1": {"nearest_atoms_Å": {"Si": [2.45, 2.46, 2.46, 2.46, 2.76, 2.77, 2.77, 2.77, 2.77, 2.78]}, "largest_move_of_a_host_atom_Å": 0.1, "the_cell's_moment_μB": 3, "moment_on_the_guest_μB": 1.43, "highest_filled_orbital": {"eV": 0.27, "percent_on_the_guest": 57}, "lowest_empty_orbital": {"eV": 0.91, "percent_on_the_guest": 41}}, "0": {"is_settled": false, "nearest_atoms_Å": {"Si": [2.42, 2.44, 2.47, 2.47, 2.75, 2.76, 2.76, 2.76, 2.76, 2.77]}, "largest_move_of_a_host_atom_Å": 0.11, "the_cell's_moment_μB": 2, "moment_on_the_guest_μB": 1.11, "highest_filled_orbital": {"eV": 0.77, "percent_on_the_guest": 47}, "lowest_empty_orbital": {"eV": 0.99, "percent_on_the_guest": 47}}}}, "HSE06": {"moments_and_shares": "Hirshfeld's and Voronoi's, in our DFT code", "by_charge": {"+2": {"nearest_atoms_Å": {"Si": [2.47, 2.47, 2.49, 2.49, 2.69, 2.78, 2.77, 2.78, 2.78, 2.82]}, "largest_move_of_a_host_atom_Å": 0.16, "the_cell's_moment_μB": 2, "moment_on_the_guest_μB": 1.21, "highest_filled_orbital": {"eV": -0.17, "percent_on_the_guest": 33}, "lowest_empty_orbital": {"eV": 0.94, "percent_on_the_guest": 30}}, "+1": {"nearest_atoms_Å": {"Si": [2.46, 2.47, 2.47, 2.47, 2.76, 2.76, 2.76, 2.76, 2.76, 2.77]}, "largest_move_of_a_host_atom_Å": 0.11, "the_cell's_moment_μB": 3, "moment_on_the_guest_μB": 1.52, "highest_filled_orbital": {"eV": 0.25, "percent_on_the_guest": 31}, "lowest_empty_orbital": {"eV": 1.34, "percent_on_the_guest": 10}}, "0": {"nearest_atoms_Å": {"Si": [2.43, 2.45, 2.48, 2.48, 2.74, 2.75, 2.75, 2.76, 2.76, 2.76]}, "largest_move_of_a_host_atom_Å": 0.12, "the_cell's_moment_μB": 2, "moment_on_the_guest_μB": 1.23, "highest_filled_orbital": {"eV": 0.96, "percent_on_the_guest": 16}, "lowest_empty_orbital": {"eV": 1.46, "percent_on_the_guest": 12}}}}, "DD-RSH-CAM": {"moments_and_shares": "Hirshfeld's and Voronoi's, in our DFT code", "by_charge": {"+2": {"nearest_atoms_Å": {"Si": [2.48, 2.48, 2.49, 2.5, 2.69, 2.77, 2.77, 2.78, 2.78, 2.82]}, "largest_move_of_a_host_atom_Å": 0.16, "the_cell's_moment_μB": 2, "moment_on_the_guest_μB": 1.25, "highest_filled_orbital": {"eV": -0.28, "percent_on_the_guest": 30}, "lowest_empty_orbital": {"eV": 1.01, "percent_on_the_guest": 25}}, "+1": {"nearest_atoms_Å": {"Si": [2.47, 2.47, 2.48, 2.48, 2.76, 2.76, 2.76, 2.76, 2.76, 2.77]}, "largest_move_of_a_host_atom_Å": 0.12, "the_cell's_moment_μB": 3, "moment_on_the_guest_μB": 1.53, "highest_filled_orbital": {"eV": 0.18, "percent_on_the_guest": 29}, "lowest_empty_orbital": {"eV": 1.3, "percent_on_the_guest": 8}}, "0": {"nearest_atoms_Å": {"Si": [2.44, 2.45, 2.49, 2.49, 2.75, 2.75, 2.75, 2.76, 2.76, 2.76]}, "largest_move_of_a_host_atom_Å": 0.13, "the_cell's_moment_μB": 2, "moment_on_the_guest_μB": 1.33, "highest_filled_orbital": {"eV": 0.9, "percent_on_the_guest": 10}, "lowest_empty_orbital": {"eV": 1.42, "percent_on_the_guest": 10}}}}}, "structure": {"host": {"relaxed_in": "r²SCAN", "relaxed_by": "our DFT code", "origin_choice": 2, "cell": {"a": 5.444}, "sites": [["Si", "8a", 0.125, 0.125, 0.125]], "starting_structure": "a measured one from the Crystallography Open Database"}, "defect_in_r²SCAN": {"supercell_vectors_Å": [[8.167, -8.167, 0.0], [8.167, 0.0, 8.167], [0.0, -8.167, 8.167]], "the_16_nearest_atoms_from_the_guest_by_charge_Å": {"+2": [["Si", -1.4, -1.4, -1.46], ["Si", 1.4, 1.4, -1.46], ["Si", 1.46, -1.46, 1.35], ["Si", -1.46, 1.47, 1.36], ["Si", 0.0, 0.0, 2.69], ["Si", -0.01, 2.78, -0.04], ["Si", -2.78, 0.02, -0.04], ["Si", 2.78, -0.02, -0.04], ["Si", 0.02, -2.79, -0.04], ["Si", 0.0, 0.0, -2.83], ["Si", -1.37, -1.37, 4.04], ["Si", 1.37, 1.37, 4.04], ["Si", -4.09, -1.38, 1.34], ["Si", -1.38, -4.09, 1.34], ["Si", 1.38, 4.09, 1.34], ["Si", 4.1, 1.38, 1.34]], "+1": [["Si", 1.42, 1.41, -1.42], ["Si", -1.42, -1.42, -1.42], ["Si", 1.42, -1.42, 1.43], ["Si", -1.42, 1.42, 1.43], ["Si", 0.0, 2.76, 0.0], ["Si", 0.0, -2.77, 0.0], ["Si", 2.77, -0.01, 0.0], ["Si", 0.0, 0.0, -2.77], ["Si", -2.77, 0.0, 0.0], ["Si", 0.0, 0.0, 2.78], ["Si", -1.37, 1.37, -4.08], ["Si", 1.37, -1.37, -4.08], ["Si", -1.38, 4.09, -1.36], ["Si", 1.37, -4.09, -1.36], ["Si", 1.37, 4.08, 1.38], ["Si", 4.09, -1.38, -1.36]], "0, not settled": [["Si", 1.4, 1.4, -1.39], ["Si", -1.42, -1.41, -1.4], ["Si", 1.43, -1.43, 1.42], ["Si", -1.43, 1.43, 1.42], ["Si", -0.01, 0.0, 2.75], ["Si", 0.02, -2.76, -0.02], ["Si", -0.01, -0.01, -2.76], ["Si", -2.76, 0.02, -0.02], ["Si", -0.03, 2.76, -0.02], ["Si", 2.77, -0.03, -0.02], ["Si", 1.35, 4.08, 1.37], ["Si", 4.08, 1.36, 1.37], ["Si", -1.37, 1.37, -4.07], ["Si", 1.37, -1.37, -4.08], ["Si", -1.36, -4.08, 1.37], ["Si", 1.36, 1.36, 4.08]]}}}, "notes": {"on all the methods": ["Charges from +4 to −2 were calculated, in a supercell of 54 atoms whose images lie 11.5 Å apart. There, at one mean-value k-point, away from Γ, VASP relaxed 45 defect structures with PBEsol, and then, with r²SCAN, the best at each charge that the defect held. A relaxation stops, often at its first step in the second functional, once it is predicted to gain under 4 meV more in the first or 8 meV in the second (16 after its first step), and that gain is counted. One that runs out of steps may have up to 50 meV left. The size correction (after Kumagai and Oba) uses a static permittivity of 11.7. Of the structures in PBEsol, 28 began from random places, at charges of +3, +2, +1, 0 and −1. Where PBEsol left other forms near the best there, the lowest few were relaxed in r²SCAN too. That stage found no clearly lower state that is counted.", "Only its likeliest places and some random ones were calculated, so a lower one may have been missed.", "A guest that takes a host atom's site, and leaves that atom between the others, can count as this defect too, but the search often misses such forms. The values aren't compared with those of the two as separate defects, which may cost less.", "Only the nearest neighbours are listed, so longer bonds may be left out.", "Every value leaves out spin–orbit coupling, which in r²SCAN narrows the host's gap by 0.02 eV (2%).", "The host was relaxed with its symmetry kept. On a coarser k-mesh that both codes took, VASP's gap with the supercell's PAW files differs from our DFT code's in HSE06 by +0.010 eV (+0.9%), and in DD-RSH-CAM by +0.034 eV (+3.1%).", "DD-RSH-CAM's share of exact exchange comes from the electronic permittivity in r²SCAN, and wasn't made self-consistent. Fitted to the screening in the random-phase approximation on r²SCAN's bands, its inverse range is 1.23 Å⁻¹.", "The search can still miss a lower structure. In 91 settled defects of a random sample, twelve further random starting structures at each charge that they held lowered the least energy at some Fermi level by over 0.1 eV in 11, in r²SCAN's first supercell. The median of those falls was 0.4 eV (17% of the gap), and the largest 1.9 eV. Counting unstable charges too, 27 of 424 states fell by over 0.1 eV. This record's values include no such further random structures.", "To scale any error here, 0.1 eV is 8.8% of this crystal's gap in HSE06. The tests and other runs of ours that the methods' notes cite mostly used earlier builds of the programs."], "on r²SCAN": ["Aligned by the mean electrostatic potential, HSE06's valence-band top lies 0.26 eV below r²SCAN's, and its conduction-band bottom 0.09 eV above r²SCAN's, whose gap is 0.79 eV with the supercell's settings. Unless it is said below, a deep level stays put while those edges move, so its depth changes by that edge's shift.", "With r²SCAN, VASP also relaxed the states that are stable or nearly so in a larger supercell, of 128 atoms whose images lie 15.4 Å apart, and corrected them likewise. That changed their energies by +0.03 eV at +2, −0.01 eV at +1, −0.08 eV at 0 and −0.15 eV at −1. In that cell they and the perfect crystal were last relaxed with four k-points in place of one, which by itself changed their energies by up to 0.06 eV. The results include those changes, while the structures and the relaxation that follows a capture are the first cell's. Any other charge takes the change of the nearest one that was repeated. Counting from the valence-band top, the first cell alone gave (+2/+1) at 0.20 eV; (+1/0) at 0.98 eV.", "No negative state was found to be stable in the gap (though the crossing (0/−1) lies only 0.08 eV inside the conduction band).", "At a charge of +2, with two unpaired electrons and 81% of the atoms' spin on one Ti, it has 10 Si at 2.46 to 2.83 Å. At a charge of +1, with three unpaired electrons and 79% of the atoms' spin on one Ti, it has 10 Si at 2.45 to 2.78 Å. At a charge of 0, with two unpaired electrons and 80% of the atoms' spin on one Ti, it has 10 Si at 2.42 to 2.77 Å.", "From its element at 0 K, whatever else that would form, it costs 1.66 eV less.", "At a charge of 0 the defect can capture a hole from the valence-band top, which frees 0.91 eV. The atoms then move, by 0.6 amu^½ Å in mass-weighted distance, and give 0.05 eV to phonons, so the emission peaks at 0.85 eV. They relax too little within the cell for the phonons' energy to be told from noise, but by a classical estimate the band is 0.12 eV wide at half its height at 300 K. As it came, that energy is 43 meV, for a Huang–Rhys factor of 1.2, which is only for information. The two states' parabolas cross 3.5 eV up, which is the classical barrier to capture without light. Any error in HSE06's gap passes into these energies. This isn't the light of a transition within Ti's own d or f shells, which wasn't calculated. With so little relaxation the barrier can't be told from noise either. In our tests of an earlier version of this method in GaN, emission peaks were 0.15 to 0.9 eV too low, or 4 to 26% of its gap.", "Where Ti has a partly filled d or f shell, its levels are less sure, since r²SCAN misplaces such a shell. The spin isn't settled, since in the first supercell, with no unpaired electrons the charge of 0 lies only about 0.11 eV higher than with two. That near the valence-band top, and at so high a charge, (+2/+1) may not lie in the gap at all, given the error of the correction for the cell's size.", "With the Fermi level at the valence-band top, the formation energy is 3.29 eV at a charge of +4. By these runs that charge is never stable, and in a larger cell the defect may not keep it.", "At a charge of +3, where it isn't stable, the last carriers may be the band's own, which only so small a cell holds near the defect. The size correction reaches 1.8 eV in the first supercell, so the energy at a charge of +3 is less sure. The level (+2/+1) lies inside r²SCAN's own valence band, and would leave the gap if it moved with that edge to HSE06's.", "The chemical potentials rest on energies at 0 K in r²SCAN, by our DFT code, of the elements, the host and any competing phases, each relaxed within its symmetry and searched for lower magnetic states in small cells. Those phases were picked from lists of known and predicted crystals by earlier calculations and learned potentials' estimates, so one may have been missed. Unmeasured cells that seem to be only the host with a little of the guest weren't counted."], "on HSE06": ["Our DFT code then relaxed the perfect cell and nine of the defect's structures in HSE06, on the same lattice. The perfect cell's atoms hardly moved. The valence-band top is the perfect cell's highest level, moved by HSE06's step from its k-point to the true top, and the gap of 1.1 eV is HSE06's by our DFT code.", "At each structure's end our DFT code searched for a lower electronic state, with the net spin free. The atoms were held in that search, so it can miss a state that is lower only once they have moved. For the states that count it found none more than 0.03 eV lower.", "With r²SCAN, VASP also relaxed the states that are stable or nearly so in a larger supercell, of 128 atoms whose images lie 15.4 Å apart, and corrected them likewise. That changed their energies by +0.03 eV at +2, −0.01 eV at +1, −0.08 eV at 0 and −0.15 eV at −1. In that cell they and the perfect crystal were last relaxed with four k-points in place of one, which by itself changed their energies by up to 0.06 eV. HSE06 wasn't run in that cell, and its energies at those charges are given the same changes. Any other charge takes the change of the nearest one that was repeated.", "As the Fermi level rises through the gap, the defect's charge goes from +2 to +1, then 0. (+2/+1) lies 0.13 eV above the valence-band top and 1.01 eV below the conduction-band bottom. (+1/0) lies 0.96 eV above the valence-band top and 0.18 eV below the conduction-band bottom. No negative state was found to be stable in the gap (though the crossing (0/−1) lies only 0.16 eV inside the conduction band).", "Counting from the valence-band top, the study from r²SCAN's energies, in the same gap, has (+2/+1) at 0.16 eV; (+1/0) at 0.91 eV.", "At a charge of +2, with two unpaired electrons and 60% of the atoms' spin on one Ti, it has 10 Si at 2.47 to 2.82 Å. At a charge of +1, with three unpaired electrons and 51% of the atoms' spin on one Ti, it has 10 Si at 2.46 to 2.77 Å. At a charge of 0, with two unpaired electrons and 59% of the atoms' spin on one Ti, it has 10 Si at 2.43 to 2.76 Å.", "The defect's own relaxation in HSE06 gained 0.01 eV at +4, 0.00 eV at +3, 0.01 eV at +2, 0.00 eV at +1, 0.00 eV at 0, 0.00 eV at −1 and 0.00 eV at −2.", "At a charge of 0 the defect can capture a hole from the valence-band top, which frees 0.96 eV. The atoms then move, by 0.6 amu^½ Å in mass-weighted distance, and give 0.05 eV to phonons, so the emission peaks at 0.91 eV. They relax too little within the cell for the phonons' energy to be told from noise, but by a classical estimate the band is 0.12 eV wide at half its height at 300 K. As it came, that energy is 44 meV, for a Huang–Rhys factor of 1.2, which is only for information. The two states' parabolas cross 3.8 eV up, which is the classical barrier to capture without light. Any error in HSE06's gap passes into these energies. This isn't the light of a transition within Ti's own d or f shells, which wasn't calculated. With so little relaxation the barrier can't be told from noise either. This hybrid's light, as it's calculated here, wasn't checked against measurement.", "Where Ti has a partly filled d or f shell, its levels are less sure, since its starting structures and spins come from semilocal functionals, and a hybrid too can misplace such a shell. That near the valence-band top, and at so high a charge, (+2/+1) may not lie in the gap at all, given the error of the correction for the cell's size."], "on DD-RSH-CAM": ["Our DFT code then relaxed the perfect cell and nine of the defect's structures in DD-RSH-CAM, on the same lattice. The perfect cell's atoms hardly moved. The valence-band top is the perfect cell's highest level, moved by DD-RSH-CAM's step from its k-point to the true top, and the gap of 1.1 eV is DD-RSH-CAM's by our DFT code. DD-RSH-CAM's share of exact exchange falls from 100% at short range to 8% at long range, which is the inverse of the crystal's electronic permittivity, and is half way between at 0.4 Å.", "A carrier is widely spread in the hybrid. Such an electron's level is less sure, and for interstitial 3d metals in Si has come out too shallow.", "At each structure's end our DFT code searched for a lower electronic state, with the net spin free. The atoms were held in that search, so it can miss a state that is lower only once they have moved. At a charge of +4 it found a state 0.06 eV lower, with a net moment of 2.0 μB, which isn't counted, since a carrier is in a band or a wide orbital there, which gains too much by exchange with itself in so small a cell.", "With r²SCAN, VASP also relaxed the states that are stable or nearly so in a larger supercell, of 128 atoms whose images lie 15.4 Å apart, and corrected them likewise. That changed their energies by +0.03 eV at +2, −0.01 eV at +1, −0.08 eV at 0 and −0.15 eV at −1. In that cell they and the perfect crystal were last relaxed with four k-points in place of one, which by itself changed their energies by up to 0.06 eV. DD-RSH-CAM wasn't run in that cell, and its energies at those charges are given the same changes. Any other charge takes the change of the nearest one that was repeated.", "As the Fermi level rises through the gap, the defect's charge goes from +2 to +1, then 0. (+2/+1) lies 0.16 eV above the valence-band top and 0.93 eV below the conduction-band bottom. (+1/0) lies 0.90 eV above the valence-band top and 0.18 eV below the conduction-band bottom. No negative state was found to be stable in the gap (though the crossing (0/−1) lies only 0.19 eV inside the conduction band).", "Counting from the valence-band top, the study from r²SCAN's energies, in HSE06's gap of 1.1 eV, has (+2/+1) at 0.16 eV; (+1/0) at 0.91 eV. That puts (+2/+1) 0.98 eV and (+1/0) 0.23 eV below HSE06's conduction-band bottom.", "At a charge of +2, with two unpaired electrons and 62% of the atoms' spin on one Ti, it has 10 Si at 2.48 to 2.82 Å. At a charge of +1, with three unpaired electrons and 51% of the atoms' spin on one Ti, it has 10 Si at 2.47 to 2.77 Å. At a charge of 0, with two unpaired electrons and 62% of the atoms' spin on one Ti, it has 10 Si at 2.44 to 2.76 Å.", "The defect's own relaxation in DD-RSH-CAM gained 0.01 eV at +4, 0.01 eV at +3, 0.01 eV at +2, 0.01 eV at +1, 0.01 eV at 0, 0.01 eV at −1 and 0.01 eV at −2. At a charge of 0 a carrier has a wide orbital, which in so small a cell gains up to 0.16 eV too much by exchange with itself, so it may be bound that much less.", "The following capture's numbers are only for information, and aren't settled, since a carrier has a wide orbital, which so small a cell confines. At a charge of 0 the defect can capture a hole from the valence-band top, which frees 0.90 eV. The atoms then move, by 0.5 amu^½ Å in mass-weighted distance, and give 0.04 eV to phonons, so the emission peaks at 0.86 eV. They relax too little within the cell for the phonons' energy to be told from noise, but by a classical estimate the band is 0.11 eV wide at half its height at 300 K. As it came, that energy is 45 meV, for a Huang–Rhys factor of 0.9, which is only for information. The two states' parabolas cross 4.5 eV up, which is the classical barrier to capture without light. Any error in DD-RSH-CAM's gap passes into these energies.", "Where Ti has a partly filled d or f shell, its levels are less sure, since its starting structures and spins come from semilocal functionals, and a hybrid too can misplace such a shell. That near the valence-band top, and at so high a charge, (+2/+1) may not lie in the gap at all, given the error of the correction for the cell's size."]}, "run_times": ["HSE06 single point, with a search for lower states, in our DFT code (54 atoms): 12 s on one H100.", "HSE06 relaxation, with a search for lower states, in our DFT code, 5 runs (54 to 55 atoms): 10 to 25 s each on one H100.", "HSE06 band edges of the host in our DFT code (2 atoms): 4 s on 16 vCPUs (AMD EPYC).", "HSE06 relaxation, with a search for lower states, in our DFT code, 5 runs (55 atoms): 15 to 45 s each on one H200.", "DD-RSH-CAM single point, with a search for lower states, in our DFT code (54 atoms): 18 s on one H100.", "DD-RSH-CAM relaxation, with a search for lower states, in our DFT code, 2 runs (54 to 55 atoms): 13 to 44 s each on one H100.", "DD-RSH-CAM band edges of the host in our DFT code (2 atoms): 4 s on 16 vCPUs (AMD EPYC).", "DD-RSH-CAM relaxation, with a search for lower states, in our DFT code, 8 runs (55 atoms): 22 to 56 s each on one H200.", "HSE06 single point, with a search for lower states, in our DFT code (55 atoms): 98 s on 8 vCPUs (AMD EPYC).", "DD-RSH-CAM single point, with a search for lower states, in our DFT code (55 atoms): 25 s on one H200.", "HSE06 single point of a reference in our DFT code (2 atoms): 21 s on 8 vCPUs (AMD EPYC).", "r²SCAN single point, with a search for lower states, in our DFT code, 4 runs (54 to 55 atoms): 40 to 55 s each on 8 vCPUs (AMD EPYC).", "r²SCAN single point of a reference in our DFT code (2 atoms): 5 s on 8 vCPUs (AMD EPYC)."]}